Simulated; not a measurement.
{"formula": "Li2MnIrO6", "space_group": "C2", "property": "orbital make-up of the electronic states", "method": {"name": "r²SCAN+U (U = 1.7 eV on Mn), with Löwdin's projections of the states", "program": "our DFT code", "known_error": "In our tests on eleven compounds of Cr to Ni, VASP's U, which acts on other orbitals than our DFT code's, gave the d states 1 to 9 points more of the valence edge, in one made the lowest empty state another band's, and moved the d states' centre up by up to 0.4 eV and the anion's p down by up to 0.6 in the five where those were compared, while another choice of orbitals often changes a share by 10 to 60% of itself."}, "notes": ["Our DFT code projects the states on free atoms' orbitals, made orthogonal by Löwdin's method, and our own script averages over energy, so counts and shares are approximate.", "A shell's centre is the mean energy of the middle 80% of its filled states, over all its element's atoms, and its marks are the means around their 10% and 90% points. Its count includes its share of the bonds, so a formally empty shell has one too.", "What a shell has below the lowest energy that is counted, as in the 2s bands of N, O and F, is left out, so its count can be short.", "Energies are from the valence-band top, and states are counted down to −12 eV. A shell may have gaps between its marks, so its centre is a mean and needn't be a level. Weight in a distant band can pull a mark far out, and the centre too.", "The U lowers the filled states of the shell that it acts on and raises the empty ones, so these figures depend on its size.", "The shares of the highest filled and the lowest empty state are means over any states that are degenerate with them. Those within 0.3 eV can differ, since a flatter band nearby can outweigh that state.", "The rest of the states lies in shells that aren't named, such as most elements' outer s, or in no orbital, as between the atoms. Most metals' empty p shells aren't projected on, so their neighbours' counts and shares take in part of that weight.", "These states are calculated without spin–orbit coupling, which would split Ir 5d.", "The remaining notes are on the crystal's structure and ground state.", "The magnetic orders were compared without spin–orbit coupling, which is strong on Ir, and can change which is lowest.", "r²SCAN+U can choose the wrong magnetic order, or give one to a crystal that really has none."], "caution": "The crystal's structure or ground state is in some doubt; see the notes after the results.", "structure": {"cell": {"a": 4.91, "b": 8.896, "c": 4.927, "beta": 105.62}, "sites": [["Li", "2a", 0, 0, 0], ["Li", "2a", 0, 0.2981, 0], ["Mn", "2b", 0, 0.8169, 0.5], ["Ir", "2b", 0, 0.4917, 0.5], ["O", "4c", 0.2036, 0.6551, 0.7198], ["O", "4c", 0.2413, 0.9593, 0.7288], ["O", "4c", 0.2514, 0.8449, 0.2726]], "relaxed_in": "r²SCAN+U (U = 1.7 eV on Mn)", "starting_structure": "a calculated one from the Open Quantum Materials Database"}, "values": {"filled_shells": {"Mn 3d": {"electrons_per_atom": 4.8, "centre_eV": -4.37, "lower_mark_eV": -6.6, "upper_mark_eV": -1.7}, "Ir 5d": {"electrons_per_atom": 6.1, "centre_eV": -5.03, "lower_mark_eV": -6.9, "upper_mark_eV": -0.5}, "O 2p": {"electrons_per_atom": 4.9, "centre_eV": -3.36, "lower_mark_eV": -6.5, "upper_mark_eV": -1.1}}, "shares_within_0.3_eV_of_the_valence_band_top_percent": {"O 2p": 61, "Ir 5d": 34, "Mn 3d": 2, "the rest": 2}, "shares_within_0.3_eV_of_the_conduction_band_bottom_percent": {"O 2p": 47, "Ir 5d": 45, "Mn 3d": 5, "the rest": 3}, "shares_of_the_highest_filled_state_percent": {"O 2p": 65, "Ir 5d": 32, "Mn 3d": 1, "the rest": 2}, "shares_of_the_lowest_empty_state_percent": {"Ir 5d": 51, "O 2p": 42, "Mn 3d": 2, "the rest": 6}}, "ground_state": {"method": "r²SCAN+U", "program": "our DFT code", "energy_above_hull_meV_per_atom": 75, "magnetic_order": "antiferromagnetic"}, "notes_on_the_results": {"notes": ["The remaining notes are on the crystal's structure and ground state.", "The crystal has moments on Ir, which has no U, and in our tests on such compounds the gap in r²SCAN+U was typically a third of HSE06's."]}, "run_times": {"this_property": ["Our DFT code, r²SCAN+U single point with density of states (20 atoms, 147 k-points, 1,014-point k-mesh for the density of states, spin-polarised): 2.0 min on 16 vCPUs (Intel Xeon)."]}}